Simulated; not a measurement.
{"formula": "La6WO12", "space_group": "R-3", "property": "point defect", "of": {"defect": "interstitial La"}, "method": {"name": "HSE06 supercell at one k-point, with the atoms held where r²SCAN left them after a search in PBEsol, and corrected for its size", "program": "VASP 6.6.1, with our DFT code for the band gap and the permittivities, and pydefect 0.10.1 for the correction", "known_error": "This sort of defect wasn't checked systematically, but donors' levels deeper than 0.1 eV were 0.3 eV from measured ones on average, and anion vacancies' 0.5 eV."}, "notes": ["Charges from +3 to −1 were calculated, in a supercell of 57 atoms whose images lie 9.9 Å apart. There, at one mean-value k-point, away from Γ, VASP relaxed eleven defect structures with PBEsol, and then, with r²SCAN, the best at each charge that the defect held. A relaxation stops, often at its first step in the second functional, once it is predicted to gain under 4 meV more in the first or 8 meV in the second, and that gain is counted. One that runs out of steps may have up to 50 meV left. The size correction (after Kumagai and Oba) uses a static permittivity of 20 to 29 by axis.", "Where La has a partly filled d or f shell, its levels are less sure, since its structures and spins come from semilocal functionals, and a hybrid too can misplace such a shell.", "Each charge's spin was chosen at a k-point that splits degenerate levels, and in PBEsol unless another came close there, so a higher one may be the true one. Only its likeliest places were calculated, so a lower one may have been missed. Only the nearest neighbours are listed, so longer bonds may be left out.", "In such a compound of W, HSE06's gap may be too wide as well as too narrow, and the levels' depths err with it.", "The remaining notes are on the crystal's structure and ground state.", "In a wide-gap oxide of Ti, V, Nb, Ta, Mo or W, the gap in r²SCAN is typically 0 to 15% below the measured edge of absorption, by our tests."], "caution": "Some of these results are doubtful; see the notes after them.", "structure": {"cell": {"a": 10.305, "c": 9.935}, "sites": [["La", "18f", 0.0477, 0.7916, 0.6487], ["W", "3a", 0, 0, 0], ["O", "18f", 0.0372, 0.8095, 0.4045], ["O", "18f", 0.04, 0.8649, 0.8937]], "relaxed_in": "r²SCAN", "starting_structure": "a calculated one from the Alexandria database"}, "values": {"host_band_gap_eV": 4.57, "stable_charges": null, "transition_levels": [{"charges": "+3/+2", "above_valence_band_eV": 3.01, "below_conduction_band_eV": 1.56}, {"charges": "+2/0", "above_valence_band_eV": null, "below_conduction_band_eV": null}]}, "ground_state": {"method": "r²SCAN", "program": "our DFT code", "energy_above_hull_meV_per_atom": 0, "magnetic_order": "none"}, "notes_on_the_results": {"notes": ["VASP then ran HSE06 on four of the defect's structures and on the perfect cell, with the atoms held. Those are the states that were stable in r²SCAN or might become so, with any other spin that lay lowest in PBEsol but that neither of the two could hold, and the hybrid hasn't tested any other charge. The valence-band top is the perfect cell's highest level, moved by r²SCAN's step from its k-point to the true top, and the gap of 4.6 eV is HSE06's by our DFT code. These values leave out spin–orbit coupling, which narrows the ground state's gap by 0.10 eV.", "At a charge of +1 it was run only without spin, between two states that have spin. So a lower state there may have been missed, and the level that skips it isn't settled.", "As the Fermi level rises through the gap, the defect's charge seems to go from +3 to +2, then 0. (+3/+2) lies 3.01 eV above the valence-band top and 1.56 eV below the conduction-band bottom. (+2/0) isn't settled, and came out 3.35 eV above the valence-band top and 1.22 eV below the conduction-band bottom. It takes more than one electron at once (negative U), and there the charge +1 lies 0.13 eV higher. No negative state was found to be stable in the gap.", "Counting from the valence-band top, the study from r²SCAN's energies, in the same gap, has (+3/+2) at 3.06 eV; (+2/0) at 3.36 eV.", "At a charge of +3, it has 6 O at 2.38 Å. At a charge of +2, with one unpaired electron and 76% of the atoms' spin on one W, it has 6 O at 2.36 to 2.43 Å. At a charge of 0, with one unpaired electron and 84% of the atoms' spin on one W, it has 6 O at 2.27 to 2.76 Å, and one W atom has moved 1.2 Å away from it."]}, "run_times": {"this_property": ["Our DFT code, r²SCAN single point (19 atoms, 54 k-points): 10 s on 4 vCPUs (AMD EPYC).", "Our DFT code, HSE06 single point with band energies (19 atoms, 3×3×3 k-mesh, bands at 3 k-points): 98 s on 16 vCPUs (AMD EPYC).", "Our DFT code, r²SCAN single point with band energies (19 atoms, 81 k-points, bands at 4 k-points): 17 s on 4 vCPUs (AMD EPYC).", "Our DFT code, r²SCAN DFPT Γ-point phonons, permittivity and Born charges with their ground state (19 atoms, 54 k-points, further k-points of its own for the field's response): 55 s on 16 vCPUs (AMD EPYC).", "pydefect, finite-size charge corrections, 16 runs: 2 to 4 s each on 4 vCPUs, summing to 46 s.", "Its runs, timed or not, include those on the perfect crystal, and the semilocal search for the defect's structures."]}}